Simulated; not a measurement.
{"material": "amorphous Tm₀.₆Al₀.₄O₀.₉₁N₀.₃₉ on InGaAs₂", "family": "amorphous insulators on silicon, germanium and other cubic channels", "design": {"channel": "InGaAs2", "host": "Tm", "guest": "Al", "share": 0.4, "nitrogen": 0.3}, "what": "one periodic stack of amorphous Tm₀.₆Al₀.₄O₀.₉₁N₀.₃₉ and InGaAs₂(001), with two interfaces", "formula": "Al27Ga24In24Tm40As40N29O69", "method": "A stack is periodic, with two abrupt interfaces on InGaAs₂(001), and has no native oxide, interlayer, hydrogen or fixed charge. Both of the channel's faces end in Ga and In. The insulator has just enough extra anions to take the electrons of the faces' cut bonds. The channel is an unstrained, ordered cell of eight atoms, and not a random alloy. The insulator was melted and quenched between the faces by the learned potential PET-MAD, with every mass set to 25 u, under restraints that keep the channel whole, its back bonds free of anions, the anions apart and the film unpolarised. Then r²SCAN relaxed it for up to about eight steps at one k-point, with the channel's inner planes held, and lined up the two sides by the potentials at their atoms. The insulator's edges are medians over 6 cells of the glass alone, which PET-MAD quenched and r²SCAN relaxed. They are from PBE0 with 1/ε∞ of exact exchange, in one snapshot of PET-MAD's zero-point and 300 K vibrations. The channel's edges are HSE06's at r²SCAN's lattice, with the valence edge raised as spin–orbit coupling raises r²SCAN's. The code is our DFT code, but for the channel's lattice and spin–orbit shift and the glass's ε∞, which are VASP's.", "check_against_measurements": {"summary": "This method failed its check, against internal photoemission from one group on 12 channels and photoemission from seven groups on silicon. Between channels, a change in the insulator's conduction edge over the channel's valence edge was 0.68 eV off (root mean square), where 0.5 was allowed and predicting no change gives 0.70. A change of insulator was 0.69 eV off for electrons, against 0.64, and 0.87 for holes, against 0.92. Without silica, both were about twice as far off as predicting no change. Against internal photoemission, the conduction edges of insulators other than silica lay 0.5 eV too low on silicon, on average, and 0.5 eV too high on germanium. Barriers for holes were 0.7 eV too high on average, and Al₂O₃'s and HfO₂'s on silicon 0.9 to 2.3 eV too high. Nine of the alloy channels weren't compared, SiGe among them. The channel's gap, which the barrier for electrons subtracts, is unchecked, as are the density, the permittivity and the bonds.", "properties": {}}, "known_limit": "Where our DFT code holds a lanthanide's 4f shell in the core, it uses pslibrary's PAW files with an added f projector. That projector was set by agreement with VASP, so a repeat in VASP isn't wholly independent.", "caveats": ["The potential feels no long-range field, and it sets where the ions near the interface end up, and so the interface's dipole. Melting eight pairs again in r²SCAN moved their mean barriers by up to 0.7 eV, and the standard errors leave that out.", "A stack has a gap if r²SCAN gives it over 0.3 eV at its one k-point. The others are averaged in, and the mean is unsound if they are the majority.", "The learned potential treated Tm as Lu. DFT has Tm with its 4f shell in the core, so the edges leave out any 4f levels.", "By our own rule, a cell is partly crystallised if its cations' strongest Bragg peak is over half a perfect crystal's. Glassy ones have 0.15 to 0.4 of it, and some lie between.", "The hybrid's gaps of these glasses can miss those of real films by about 2 eV either way. Silica's is 9.9 eV against a measured 8.9 (Afanas'ev and Stesmans, 2000)."], "this_stack": {"electron_barrier_ev": 2.491, "hole_barrier_ev": 1.169, "r2scan_gap_at_one_k_point_ev": 1.238}, "mean_of_all_stacks": {"electron_barrier_ev": 2.211, "hole_barrier_ev": 1.447, "percent_with_a_gap": 80.0}, "partly_crystallised": false, "strongest_bragg_peak_of_the_cations": 0.257, "mean_atom_of_the_channel_faces": {"bonds_to_insulator_anions": 2.0, "bonds_to_insulator_cations": 0.125, "bonds_along_the_face": 0.0, "share_with_under_four_bonds": 0.062}, "largest_force_left_ev_angstrom": 0.069, "quench_ps": 14.1, "structure_from_learned_potential": {"lattice_angstrom": [[11.782, 0.0, 0.0], [0.0, 11.782, 0.0], [0.0, 0.0, 32.617]], "sites_fractional": [["Ga", 0.039, 0.0279, 0.4592], ["In", 0.2435, 0.2686, 0.4549], ["Ga", 0.9989, 0.5151, 0.4511], ["In", 0.2474, 0.7155, 0.4401], ["Ga", 0.5017, 0.0336, 0.4572], ["In", 0.7163, 0.2177, 0.4504], ["Ga", 0.5438, 0.5148, 0.4398], ["In", 0.7466, 0.7532, 0.4468], ["As", 0.1071, 0.3808, 0.4067], ["As", 0.383, 0.1437, 0.4091], ["As", 0.124, 0.881, 0.4108], ["As", 0.4015, 0.6172, 0.3982], ["As", 0.6331, 0.3681, 0.3999], ["As", 0.8921, 0.123, 0.4126], ["As", 0.6042, 0.8859, 0.41], ["As", 0.8865, 0.6329, 0.403], ["Ga", 0.9978, 0.2486, 0.3625], ["In", 0.256, 0.0071, 0.3628], ["Ga", 0.0052, 0.7576, 0.3608], ["In", 0.246, 0.4942, 0.3595], ["Ga", 0.4995, 0.253, 0.3597], ["In", 0.7533, 0.0016, 0.3638], ["Ga", 0.508, 0.7591, 0.3593], ["In", 0.7589, 0.5063, 0.3579], ["As", 0.1151, 0.125, 0.3161], ["As", 0.385, 0.375, 0.3161], ["As", 0.1151, 0.625, 0.3161], ["As", 0.385, 0.875, 0.3161], ["As", 0.6151, 0.125, 0.3161], ["As", 0.885, 0.375, 0.3161], ["As", 0.6151, 0.625, 0.3161], ["As", 0.885, 0.875, 0.3161], ["Ga", 0.0, 0.0, 0.2709], ["In", 0.25, 0.25, 0.2709], ["Ga", 0.0, 0.5, 0.2709], ["In", 0.25, 0.75, 0.2709], ["Ga", 0.5, 0.0, 0.2709], ["In", 0.75, 0.25, 0.2709], ["Ga", 0.5, 0.5, 0.2709], ["In", 0.75, 0.75, 0.2709], ["As", 0.1151, 0.375, 0.2258], ["As", 0.385, 0.125, 0.2258], ["As", 0.1151, 0.875, 0.2258], ["As", 0.385, 0.625, 0.2258], ["As", 0.6151, 0.375, 0.2258], ["As", 0.885, 0.125, 0.2258], ["As", 0.6151, 0.875, 0.2258], ["As", 0.885, 0.625, 0.2258], ["Ga", 0.0, 0.25, 0.1806], ["In", 0.25, 0.0, 0.1806], ["Ga", 0.0, 0.75, 0.1806], ["In", 0.25, 0.5, 0.1806], ["Ga", 0.5, 0.25, 0.1806], ["In", 0.75, 0.0, 0.1806], ["Ga", 0.5, 0.75, 0.1806], ["In", 0.75, 0.5, 0.1806], ["As", 0.1151, 0.125, 0.1355], ["As", 0.385, 0.375, 0.1355], ["As", 0.1151, 0.625, 0.1355], ["As", 0.385, 0.875, 0.1355], ["As", 0.6151, 0.125, 0.1355], ["As", 0.885, 0.375, 0.1355], ["As", 0.6151, 0.625, 0.1355], ["As", 0.885, 0.875, 0.1355], ["Ga", 0.9996, 0.0024, 0.0919], ["In", 0.2409, 0.2588, 0.0906], ["Ga", 0.9998, 0.5039, 0.089], ["In", 0.2448, 0.7503, 0.0873], ["Ga", 0.4941, 0.0048, 0.0923], ["In", 0.7413, 0.2606, 0.0913], ["Ga", 0.4959, 0.5034, 0.0923], ["In", 0.7425, 0.7592, 0.0892], ["As", 0.1319, 0.3959, 0.0399], ["As", 0.3644, 0.1155, 0.048], ["As", 0.1078, 0.8889, 0.0412], ["As", 0.3885, 0.6198, 0.0435], ["As", 0.6002, 0.3787, 0.0452], ["As", 0.878, 0.1287, 0.0485], ["As", 0.6149, 0.9015, 0.0461], ["As", 0.8756, 0.6281, 0.0423], ["Ga", 0.9995, 0.26, 0.0146], ["In", 0.2755, 0.9727, 0.9931], ["Ga", 0.9504, 0.7976, 0.0048], ["In", 0.3197, 0.4676, 0.9872], ["Ga", 0.4757, 0.2372, 0.0052], ["In", 0.735, 0.0441, 0.9943], ["Ga", 0.4929, 0.773, 0.0058], ["In", 0.7054, 0.5355, 0.0009], ["N", 0.2301, 0.3559, 0.5135], ["Tm", 0.3934, 0.8865, 0.7709], ["N", 0.6191, 0.1029, 0.4841], ["N", 0.1853, 0.226, 0.74], ["O", 0.7753, 0.8485, 0.6355], ["O", 0.1265, 0.1449, 0.4787], ["N", 0.6839, 0.7128, 0.8522], ["O", 0.378, 0.5046, 0.5592], ["O", 0.1948, 0.3607, 0.8876], ["N", 0.724, 0.0445, 0.8449], ["O", 0.4825, 0.6655, 0.8936], ["Tm", 0.1512, 0.5306, 0.8969], ["Al", 0.7612, 0.9968, 0.8963], ["Tm", 0.9271, 0.4847, 0.6812], ["O", 0.5317, 0.4212, 0.6302], ["N", 0.9261, 0.2472, 0.8771], ["Tm", 0.6559, 0.8122, 0.6785], ["Tm", 0.8861, 0.7525, 0.7492], ["Tm", 0.8464, 0.7962, 0.8425], ["Al", 0.5136, 0.3175, 0.6775], ["Tm", 0.3505, 0.8426, 0.5296], ["N", 0.3947, 0.2989, 0.7125], ["N", 0.3302, 0.5985, 0.6425], ["O", 0.4029, 0.8964, 0.887], ["O", 0.5891, 0.2405, 0.8081], ["Al", 0.8987, 0.4619, 0.7781], ["N", 0.0292, 0.4657, 0.8124], ["Tm", 0.7756, 0.249, 0.7238], ["Tm", 0.5126, 0.3709, 0.7648], ["Al", 0.2732, 0.3613, 0.7464], ["O", 0.8605, 0.7271, 0.4961], ["O", 0.1324, 0.2862, 0.6536], ["O", 0.4016, 0.9935, 0.4998], ["Tm", 0.1996, 0.4673, 0.6608], ["Tm", 0.1366, 0.7582, 0.8293], ["O", 0.8468, 0.4922, 0.5775], ["O", 0.7546, 0.8341, 0.7848], ["Tm", 0.3334, 0.7362, 0.9178], ["N", 0.2476, 0.1733, 0.5724], ["Tm", 0.9764, 0.9277, 0.6497], ["N", 0.3528, 0.4397, 0.7887], ["Al", 0.5781, 0.2963, 0.5985], ["Al", 0.5012, 0.8927, 0.5961], ["Tm", 0.4207, 0.0955, 0.5553], ["O", 0.7803, 0.0833, 0.7583], ["O", 0.5626, 0.4324, 0.8822], ["O", 0.5811, 0.1437, 0.9738], ["O", 0.8021, 0.9406, 0.5528], ["O", 0.02, 0.9523, 0.5099], ["Tm", 0.0828, 0.2859, 0.8409], ["O", 0.5194, 0.5381, 0.7279], ["Al", 0.5711, 0.1091, 0.8372], ["Tm", 0.3483, 0.6085, 0.7498], ["Tm", 0.1231, 0.7077, 0.6102], ["N", 0.4838, 0.2827, 0.5539], ["O", 0.2432, 0.9146, 0.8127], ["Al", 0.0011, 0.4927, 0.5859], ["Al", 0.7218, 0.7946, 0.9547], ["O", 0.1494, 0.8533, 0.8917], ["O", 0.8844, 0.9061, 0.8923], ["O", 0.8897, 0.1504, 0.531], ["O", 0.6538, 0.9404, 0.7233], ["Tm", 0.6461, 0.6576, 0.7884], ["O", 0.4808, 0.4539, 0.4864], ["N", 0.7259, 0.2374, 0.5914], ["Tm", 0.6931, 0.5543, 0.6085], ["O", 0.8348, 0.5933, 0.7986], ["O", 0.5441, 0.2083, 0.6424], ["Al", 0.4313, 0.6995, 0.6638], ["O", 0.9641, 0.5545, 0.7385], ["Tm", 0.8552, 0.159, 0.8166], ["O", 0.4855, 0.8398, 0.6471], ["O", 0.1826, 0.6633, 0.7764], ["N", 0.5875, 0.0243, 0.5901], ["Tm", 0.5333, 0.8158, 0.8506], ["Al", 0.0213, 0.8986, 0.9162], ["O", 0.0465, 0.042, 0.926], ["Tm", 0.1057, 0.2321, 0.5365], ["O", 0.8042, 0.0952, 0.935], ["N", 0.5315, 0.9745, 0.8052], ["Tm", 0.1834, 0.0763, 0.7835], ["O", 0.0015, 0.3344, 0.5794], ["O", 0.187, 0.8128, 0.5515], ["O", 0.2596, 0.5819, 0.9444], ["O", 0.9357, 0.3057, 0.6928], ["O", 0.9997, 0.0579, 0.5952], ["N", 0.4105, 0.3256, 0.9605], ["O", 0.8871, 0.8916, 0.7077], ["N", 0.0836, 0.5934, 0.5556], ["N", 0.0452, 0.5428, 0.6381], ["Tm", 0.7865, 0.5781, 0.5185], ["N", 0.817, 0.3326, 0.7823], ["Tm", 0.5015, 0.6177, 0.5254], ["Al", 0.1065, 0.5388, 0.7662], ["Al", 0.7876, 0.0055, 0.7105], ["O", 0.5956, 0.4926, 0.8055], ["O", 0.9944, 0.5246, 0.9345], ["Al", 0.4006, 0.4906, 0.6126], ["O", 0.6202, 0.4918, 0.5519], ["O", 0.3059, 0.073, 0.9349], ["O", 0.3824, 0.7651, 0.7108], ["O", 0.0252, 0.1393, 0.8033], ["N", 0.9888, 0.6734, 0.8695], ["N", 0.1931, 0.4805, 0.7248], ["Al", 0.9223, 0.5566, 0.8432], ["Tm", 0.3163, 0.9346, 0.6707], ["O", 0.2296, 0.1529, 0.8461], ["O", 0.7144, 0.6783, 0.723], ["O", 0.5783, 0.6459, 0.6568], ["N", 0.9721, 0.8102, 0.5878], ["Tm", 0.7015, 0.0867, 0.542], ["O", 0.1183, 0.6148, 0.469], ["Tm", 0.4235, 0.5524, 0.8409], ["N", 0.4995, 0.1594, 0.8871], ["O", 0.0165, 0.0993, 0.6787], ["Al", 0.2455, 0.2245, 0.6253], ["O", 0.0086, 0.7788, 0.9512], ["O", 0.9642, 0.2595, 0.9609], ["Tm", 0.9221, 0.1951, 0.6329], ["O", 0.2602, 0.6389, 0.8627], ["O", 0.637, 0.6184, 0.475], ["Tm", 0.6923, 0.3739, 0.8344], ["O", 0.2994, 0.1214, 0.6585], ["O", 0.8122, 0.4834, 0.871], ["Tm", 0.8396, 0.3245, 0.5445], ["Al", 0.945, 0.6634, 0.9232], ["Al", 0.933, 0.0108, 0.5484], ["O", 0.6566, 0.9099, 0.9252], ["N", 0.777, 0.1085, 0.668], ["Tm", 0.0234, 0.759, 0.525], ["Al", 0.64, 0.5632, 0.6983], ["Al", 0.6624, 0.1167, 0.6292], ["N", 0.3963, 0.855, 0.9704], ["N", 0.1557, 0.8774, 0.6443], ["Tm", 0.5741, 0.302, 0.9275], ["N", 0.3167, 0.0169, 0.7332], ["O", 0.3428, 0.6802, 0.4976], ["N", 0.3562, 0.947, 0.587], ["O", 0.7018, 0.3329, 0.5017], ["Tm", 0.6549, 0.5905, 0.8999], ["O", 0.7986, 0.6812, 0.9324], ["N", 0.4583, 0.7081, 0.8004], ["Al", 0.3345, 0.3358, 0.5559], ["O", 0.912, 0.4586, 0.4938], ["O", 0.3105, 0.3637, 0.6133], ["O", 0.736, 0.693, 0.5707], ["Al", 0.815, 0.8152, 0.5849], ["O", 0.6294, 0.339, 0.7102], ["Al", 0.0755, 0.2244, 0.6998], ["Al", 0.6758, 0.966, 0.7812], ["Al", 0.3145, 0.1604, 0.7115], ["Tm", 0.3217, 0.2328, 0.9021], ["Tm", 0.1752, 0.9681, 0.5867], ["Tm", 0.2213, 0.5435, 0.5188], ["Tm", 0.2529, 0.9892, 0.8751], ["Al", 0.9448, 0.1504, 0.9225], ["O", 0.4988, 0.7748, 0.5594], ["Tm", 0.8826, 0.3898, 0.9227], ["O", 0.7161, 0.4285, 0.948], ["O", 0.7547, 0.5067, 0.6686], ["O", 0.6175, 0.6956, 0.9753], ["O", 0.8164, 0.8701, 0.9869], ["Al", 0.5674, 0.3739, 0.5194], ["O", 0.9839, 0.8096, 0.7976], ["Tm", 0.4868, 0.0092, 0.9318]]}, "structure_after_r2scan": {"lattice_angstrom": [[11.782, 0.0, 0.0], [0.0, 11.782, 0.0], [0.0, 0.0, 32.617]], "sites_fractional": [["Ga", 0.0355, 0.0192, 0.4589], ["In", 0.2396, 0.2613, 0.4565], ["Ga", 0.9945, 0.5107, 0.4513], ["In", 0.2432, 0.7072, 0.4412], ["Ga", 0.4971, 0.0282, 0.4568], ["In", 0.7118, 0.2129, 0.4506], ["Ga", 0.5399, 0.5071, 0.4401], ["In", 0.7409, 0.7453, 0.4483], ["As", 0.1063, 0.3763, 0.4074], ["As", 0.3808, 0.1422, 0.4091], ["As", 0.1226, 0.8744, 0.4101], ["As", 0.3997, 0.6149, 0.3986], ["As", 0.6314, 0.3637, 0.3995], ["As", 0.8906, 0.1219, 0.4129], ["As", 0.6024, 0.8807, 0.4102], ["As", 0.8848, 0.6321, 0.4032], ["Ga", 0.9964, 0.247, 0.3629], ["In", 0.2541, 0.0046, 0.3634], ["Ga", 0.0032, 0.755, 0.3609], ["In", 0.2446, 0.4919, 0.3604], ["Ga", 0.4972, 0.2509, 0.3597], ["In", 0.752, 0.9997, 0.3648], ["Ga", 0.506, 0.7564, 0.3596], ["In", 0.7572, 0.5044, 0.3585], ["As", 0.1151, 0.125, 0.3161], ["As", 0.385, 0.375, 0.3161], ["As", 0.1151, 0.625, 0.3161], ["As", 0.385, 0.875, 0.3161], ["As", 0.6151, 0.125, 0.3161], ["As", 0.885, 0.375, 0.3161], ["As", 0.6151, 0.625, 0.3161], ["As", 0.885, 0.875, 0.3161], ["Ga", 0.0, 0.0, 0.2709], ["In", 0.25, 0.25, 0.2709], ["Ga", 0.0, 0.5, 0.2709], ["In", 0.25, 0.75, 0.2709], ["Ga", 0.5, 0.0, 0.2709], ["In", 0.75, 0.25, 0.2709], ["Ga", 0.5, 0.5, 0.2709], ["In", 0.75, 0.75, 0.2709], ["As", 0.1151, 0.375, 0.2258], ["As", 0.385, 0.125, 0.2258], ["As", 0.1151, 0.875, 0.2258], ["As", 0.385, 0.625, 0.2258], ["As", 0.6151, 0.375, 0.2258], ["As", 0.885, 0.125, 0.2258], ["As", 0.6151, 0.875, 0.2258], ["As", 0.885, 0.625, 0.2258], ["Ga", 0.0, 0.25, 0.1806], ["In", 0.25, 0.0, 0.1806], ["Ga", 0.0, 0.75, 0.1806], ["In", 0.25, 0.5, 0.1806], ["Ga", 0.5, 0.25, 0.1806], ["In", 0.75, 0.0, 0.1806], ["Ga", 0.5, 0.75, 0.1806], ["In", 0.75, 0.5, 0.1806], ["As", 0.1151, 0.125, 0.1355], ["As", 0.385, 0.375, 0.1355], ["As", 0.1151, 0.625, 0.1355], ["As", 0.385, 0.875, 0.1355], ["As", 0.6151, 0.125, 0.1355], ["As", 0.885, 0.375, 0.1355], ["As", 0.6151, 0.625, 0.1355], ["As", 0.885, 0.875, 0.1355], ["Ga", 0.0007, 0.0005, 0.0918], ["In", 0.2428, 0.2565, 0.0905], ["Ga", 0.0024, 0.5, 0.0894], ["In", 0.247, 0.7481, 0.0871], ["Ga", 0.4955, 0.0031, 0.0922], ["In", 0.7439, 0.2579, 0.0911], ["Ga", 0.4974, 0.5014, 0.0921], ["In", 0.7458, 0.7552, 0.0893], ["As", 0.1339, 0.3933, 0.0399], ["As", 0.3646, 0.1109, 0.0486], ["As", 0.1109, 0.8856, 0.042], ["As", 0.3865, 0.6137, 0.044], ["As", 0.6009, 0.3738, 0.046], ["As", 0.8784, 0.1233, 0.0488], ["As", 0.6158, 0.8953, 0.0472], ["As", 0.8777, 0.6198, 0.0439], ["Ga", 0.006, 0.2511, 0.0154], ["In", 0.2776, 0.9677, 0.9931], ["Ga", 0.9568, 0.7853, 0.0069], ["In", 0.3239, 0.457, 0.9875], ["Ga", 0.4802, 0.2291, 0.0062], ["In", 0.7381, 0.0313, 0.9949], ["Ga", 0.4931, 0.7653, 0.0072], ["In", 0.7091, 0.5271, 0.0015], ["N", 0.2245, 0.3423, 0.5147], ["Tm", 0.3926, 0.8738, 0.7722], ["N", 0.616, 0.0952, 0.4834], ["N", 0.1826, 0.2115, 0.7408], ["O", 0.7806, 0.836, 0.635], ["O", 0.1242, 0.1347, 0.4779], ["N", 0.6848, 0.6987, 0.854], ["O", 0.3742, 0.4954, 0.5599], ["O", 0.1956, 0.3483, 0.8882], ["N", 0.7274, 0.0249, 0.8489], ["O", 0.4823, 0.6527, 0.895], ["Tm", 0.1505, 0.5179, 0.8979], ["Al", 0.7681, 0.9827, 0.9002], ["Tm", 0.9259, 0.4714, 0.6835], ["O", 0.5315, 0.4065, 0.6305], ["N", 0.9289, 0.2341, 0.8783], ["Tm", 0.6598, 0.7974, 0.678], ["Tm", 0.8874, 0.7375, 0.7501], ["Tm", 0.8448, 0.7893, 0.8433], ["Al", 0.5106, 0.3002, 0.6781], ["Tm", 0.3485, 0.8311, 0.5291], ["N", 0.3914, 0.284, 0.713], ["N", 0.3326, 0.5837, 0.6441], ["O", 0.4046, 0.8857, 0.889], ["O", 0.6033, 0.2252, 0.8109], ["Al", 0.9025, 0.452, 0.7796], ["N", 0.0317, 0.4581, 0.8142], ["Tm", 0.7758, 0.2349, 0.725], ["Tm", 0.5136, 0.3526, 0.7663], ["Al", 0.2719, 0.3466, 0.7473], ["O", 0.8552, 0.7155, 0.4961], ["O", 0.1318, 0.2715, 0.6541], ["O", 0.3988, 0.983, 0.4984], ["Tm", 0.1984, 0.4523, 0.6614], ["Tm", 0.1386, 0.7448, 0.8303], ["O", 0.843, 0.4754, 0.5774], ["O", 0.752, 0.8195, 0.7848], ["Tm", 0.3319, 0.7251, 0.9184], ["N", 0.2491, 0.1634, 0.573], ["Tm", 0.9705, 0.9161, 0.6502], ["N", 0.3529, 0.4229, 0.7898], ["Al", 0.5754, 0.2816, 0.5988], ["Al", 0.4996, 0.8796, 0.596], ["Tm", 0.4201, 0.0826, 0.5553], ["O", 0.777, 0.0676, 0.7592], ["O", 0.5676, 0.4193, 0.884], ["O", 0.5852, 0.1341, 0.9761], ["O", 0.8002, 0.926, 0.5516], ["O", 0.0189, 0.9404, 0.5084], ["Tm", 0.0848, 0.2734, 0.8408], ["O", 0.5251, 0.5226, 0.73], ["Al", 0.5778, 0.0934, 0.8395], ["Tm", 0.3507, 0.5939, 0.7492], ["Tm", 0.118, 0.694, 0.6105], ["N", 0.481, 0.2713, 0.5539], ["O", 0.2432, 0.9019, 0.815], ["Al", 0.9965, 0.4775, 0.5865], ["Al", 0.727, 0.7826, 0.9589], ["O", 0.1567, 0.8338, 0.8947], ["O", 0.8882, 0.8893, 0.8961], ["O", 0.8908, 0.1354, 0.5305], ["O", 0.6502, 0.9257, 0.7229], ["Tm", 0.6456, 0.643, 0.788], ["O", 0.4765, 0.4423, 0.4856], ["N", 0.7232, 0.2226, 0.5915], ["Tm", 0.6913, 0.5381, 0.6092], ["O", 0.8333, 0.5799, 0.8005], ["O", 0.5409, 0.193, 0.6422], ["Al", 0.4337, 0.6862, 0.6636], ["O", 0.9664, 0.5466, 0.7403], ["Tm", 0.8523, 0.145, 0.8185], ["O", 0.4874, 0.8253, 0.6467], ["O", 0.1874, 0.6515, 0.7772], ["N", 0.5866, 0.0101, 0.59], ["Tm", 0.5332, 0.8025, 0.8516], ["Al", 0.027, 0.8811, 0.9177], ["O", 0.0571, 0.0263, 0.9239], ["Tm", 0.0998, 0.2121, 0.5381], ["O", 0.8154, 0.0822, 0.9377], ["N", 0.533, 0.9628, 0.806], ["Tm", 0.1811, 0.0611, 0.7847], ["O", 0.9985, 0.32, 0.5796], ["O", 0.1857, 0.7959, 0.5509], ["O", 0.2608, 0.5696, 0.9456], ["O", 0.9353, 0.2911, 0.6932], ["O", 0.001, 0.0493, 0.5942], ["N", 0.4146, 0.3162, 0.9616], ["O", 0.8813, 0.8768, 0.708], ["N", 0.0764, 0.5787, 0.5556], ["N", 0.0408, 0.5293, 0.6385], ["Tm", 0.7814, 0.5645, 0.5188], ["N", 0.8219, 0.3225, 0.7826], ["Tm", 0.4964, 0.6062, 0.5256], ["Al", 0.1094, 0.5278, 0.7677], ["Al", 0.7842, 0.9922, 0.7107], ["O", 0.5928, 0.4785, 0.8066], ["O", 0.9961, 0.5122, 0.9373], ["Al", 0.3997, 0.4761, 0.613], ["O", 0.6161, 0.4814, 0.5517], ["O", 0.3096, 0.0654, 0.9364], ["O", 0.3856, 0.7513, 0.7109], ["O", 0.0225, 0.1238, 0.8051], ["N", 0.9886, 0.6631, 0.8719], ["N", 0.1915, 0.466, 0.7259], ["Al", 0.9223, 0.547, 0.845], ["Tm", 0.3153, 0.9177, 0.6716], ["O", 0.2312, 0.1408, 0.8468], ["O", 0.7188, 0.6623, 0.7228], ["O", 0.5801, 0.6316, 0.6577], ["N", 0.9729, 0.8059, 0.5857], ["Tm", 0.7013, 0.0725, 0.5417], ["O", 0.1127, 0.6107, 0.4698], ["Tm", 0.4238, 0.5373, 0.8414], ["N", 0.5035, 0.1465, 0.8888], ["O", 0.0143, 0.0849, 0.6785], ["Al", 0.2457, 0.2099, 0.6265], ["O", 0.0122, 0.7642, 0.9537], ["O", 0.9788, 0.2442, 0.9614], ["Tm", 0.9205, 0.1841, 0.6332], ["O", 0.2608, 0.6259, 0.8641], ["O", 0.6327, 0.6092, 0.4741], ["Tm", 0.6975, 0.3679, 0.8354], ["O", 0.297, 0.105, 0.6591], ["O", 0.8171, 0.4713, 0.8739], ["Tm", 0.8363, 0.3094, 0.5446], ["Al", 0.9453, 0.65, 0.9255], ["Al", 0.9331, 0.993, 0.5488], ["O", 0.6642, 0.9021, 0.9317], ["N", 0.7757, 0.0936, 0.6679], ["Tm", 0.0228, 0.7447, 0.5234], ["Al", 0.6415, 0.5486, 0.6987], ["Al", 0.6608, 0.1025, 0.6294], ["N", 0.3964, 0.8466, 0.9722], ["N", 0.1519, 0.8616, 0.6453], ["Tm", 0.5796, 0.2892, 0.9287], ["N", 0.313, 0.0018, 0.734], ["O", 0.3397, 0.6677, 0.4966], ["N", 0.3547, 0.9333, 0.5865], ["O", 0.6981, 0.3261, 0.5014], ["Tm", 0.6549, 0.5803, 0.9022], ["O", 0.7998, 0.6659, 0.9372], ["N", 0.4593, 0.6928, 0.8011], ["Al", 0.3284, 0.3167, 0.5572], ["O", 0.9078, 0.4494, 0.4923], ["O", 0.3106, 0.3494, 0.6141], ["O", 0.7375, 0.6782, 0.5718], ["Al", 0.8157, 0.802, 0.5841], ["O", 0.626, 0.3181, 0.7111], ["Al", 0.0742, 0.209, 0.7001], ["Al", 0.6721, 0.9496, 0.7795], ["Al", 0.3108, 0.1455, 0.7122], ["Tm", 0.3259, 0.2228, 0.9012], ["Tm", 0.1719, 0.9509, 0.5873], ["Tm", 0.2176, 0.5303, 0.5194], ["Tm", 0.2515, 0.9772, 0.8775], ["Al", 0.9547, 0.1363, 0.9228], ["O", 0.4978, 0.7631, 0.5587], ["Tm", 0.8864, 0.3759, 0.9251], ["O", 0.7202, 0.4138, 0.951], ["O", 0.753, 0.4873, 0.6691], ["O", 0.6187, 0.6862, 0.9785], ["O", 0.8217, 0.8573, 0.9913], ["Al", 0.5626, 0.3638, 0.5196], ["O", 0.9846, 0.7957, 0.7988], ["Tm", 0.4907, 0.9982, 0.9332]]}, "definitions": "The barrier for holes is the channel's valence edge less the insulator's, and that for electrons is the insulator's conduction edge less the channel's. By our own rule, the glass's valence edge passes over one filled level for every 20 anions, which in oxides usually puts it 0.2 to 0.7 eV under the highest, and with nitrogen can put it further. Its conduction edge passes over up to as many empty levels that are spread over fewer than ten atoms.", "run_times": ["r²SCAN and HSE06 on the channel's crystal in our DFT code (8 atoms): 279 s on 16 vCPUs (AMD EPYC).", "melt, quench and vibrations of the glass with PET-MAD, 6 runs (115 atoms): 2,224 to 2,923 s each on 4 vCPUs (AMD EPYC).", "r²SCAN relaxation of the glass in our DFT code, 6 runs (115 atoms): 216 to 487 s each on 16 vCPUs (AMD EPYC, Intel Xeon).", "levels of the glass in our DFT code, once with HSE06 and twice with dielectric-dependent PBE0, 6 runs (115 atoms): 228 to 716 s each on 16 vCPUs (AMD EPYC, Intel Xeon).", "melt and quench of the insulator on the channel with PET-MAD, 10 runs (253 atoms): 546 to 1,630 s each on 16 vCPUs (AMD EPYC, Intel Xeon).", "r²SCAN relaxation of the stack in our DFT code, 10 runs (253 atoms): 312 to 1,015 s each on 16 vCPUs (Intel Xeon)."]}